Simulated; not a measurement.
{"formula": "CaFe2O4", "space_group": "Cmcm", "property": "magnetic ground state among collinear orders", "method": {"name": "r²SCAN+U (U = 2.5 eV on Fe)", "program": "dft", "known_error": "On oxides and halides with a U in our tests, it told rightly whether a magnet has a net moment or is an antiferromagnet in 158 of 184, missed measured ordered moments by 0.3 μB on average, and gave an order to 10 of 11 that really have none. Its competing phases and elements may have used any of our builds. Put on one zero, their energies agreed within 0.13 meV per atom in nine of ten, but about one magnetic run in fifty ended in another state."}, "notes": ["The moments are spins alone, and a site's is that within a sphere whose radius is about 0.4 of its atom's shortest bond.", "A label such as O3 counts that element's sites, in the structure's order.", "In our tests on oxides, the gap in r²SCAN with a U missed measured ones by 0.5 eV on average, and was about as often too wide as too narrow."], "caution": "Some of these results are doubtful; see the notes after them.", "values": {"magnetic_order": "antiferromagnetic", "kind_of_order_is_decided_in_this_method": true, "net_moment_μB_per_formula_unit": 0.0, "site_moments_μB": {"Fe": [3.88, -3.88], "O3": [0.09, -0.09]}, "list_of_orders": [{"order": "the ground state's order (spins opposed in 2/3 of the Fe–Fe pairs at 3.04 Å, half at 3.09 Å, all at 3.59 Å and all at 4.29 Å)", "energy_meV_per_magnetic_atom": -105}, {"order": "spins opposed in 1/3 of the Fe–Fe pairs at 3.04 Å, none at 3.09 Å, all at 3.59 Å and all at 4.29 Å", "energy_meV_per_magnetic_atom": -100}, {"order": "spins opposed in 1/3 of the Fe–Fe pairs at 3.04 Å, all at 3.09 Å, all at 3.59 Å and all at 4.29 Å", "energy_meV_per_magnetic_atom": -92}, {"order": "spins opposed in 2/3 of the Fe–Fe pairs at 3.04 Å, half at 3.09 Å, none at 3.59 Å and all at 4.29 Å", "energy_meV_per_magnetic_atom": -67}, {"order": "parallel spins", "energy_meV_per_magnetic_atom": 0}]}, "structure": {"cell": {"a": 3.035, "b": 9.882, "c": 10.001}, "sites": [["Ca", "4c", 0, 0.1116, 0.25], ["Fe", "8f", 0, 0.3653, 0.0719], ["O", "4a", 0, 0, 0], ["O", "4c", 0, 0.439, 0.25], ["O", "8f", 0, 0.2678, 0.6075]], "relaxed_in": "r²SCAN+U (U = 2.5 eV on Fe)", "starting_structure": "a calculated one from the Materials Project"}, "ground_state": {"method": "r²SCAN+U", "program": "dft", "energy_above_hull_meV_per_atom": 21}, "notes_on_the_results": {"notes": ["By their coarse meshes of k-points, the list's energies can be several meV off.", "The crystal lies 21 meV per atom above another structure of this formula, one from the Materials Project in space group Pnma.", "Spins are opposed in 2/3 of the Fe–Fe pairs at 3.03 Å and in half at 3.09 Å. The pairs that O bridges at over 140° are Fe–O–Fe at 4.29 Å (180°), all opposed.", "This is the lowest state found from 14 collinear starts. The list's distances and energies, per Fe, are from rougher runs with fewer k-points, on the structure relaxed from parallel spins. With the two compared states relaxed and with the full k-points, this state lies 110 meV per Fe below parallel spins. The list leaves out further states, from −60 up.", "In its magnetic order, a distortion shifts atoms by up to 0.02 Å, which is averaged out in the structure that is given."]}}